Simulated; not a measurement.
{"fragment": "CH2OH", "formula": "CH3O", "face": "tetragonal WSi₂(112)", "about": "Part of a network of reactions for the thermal atomic layer deposition of WSi2 on itself. The slab was cut from the crystal at rev-vdW-DF2's lattice (a = 3.226, c = 7.858 Å), and is 8.4 Å thick, with its lowest 57% of atoms held and Si outermost. In rev-vdW-DF2 it had the lowest surface energy of 19 endings of 9 low-index faces that aren't polar, each in its smallest cell, at chemical potentials midway between those of the film's equilibria with its two neighbouring solids. In rev-vdW-DF2's tests of this slab with Cl, CO and an adatom, a finer k-mesh than the energies' moved an energy of adsorption by up to 0.005 eV (0.3%), a wider cell (where the site was the same) by 0.04 eV (2.4%), and more held layers by 0.09 eV (5.5%), where the percentages are of those energies' mean size. Its outer atoms shift off their symmetric places, in patterns that lie within 0.02 eV a cell of one another. The film is taken to be this form of the crystal, though it may grow in another, or be amorphous.", "method": "Plane-wave PAW DFT. rev-vdW-DF2 made the structures and vibrations, from starts that learned potentials proposed, and r²SCAN+rVV10, optB88-vdW and RPBE are single points on those structures. optB88-vdW is close kin to rev-vdW-DF2, so their agreement shows little, and RPBE has no dispersion, so it binds large fragments too weakly. A star marks what is adsorbed. Each fragment is alone in its cell on a clean face, where a film that grows is crowded and rough. Energies are electronic, with no zero-point energy unless they say so. The slab is W24Si60, with its lowest 48 atoms held, in a cell of 1.24 nm² by 25 Å, with a dipole correction. Its k-mesh is 2×2 shifted for structures and 3×3 for energies, which are extrapolated from a Gaussian smearing of 0.2 eV. Each energy had a search for lower electronic states. rev-vdW-DF2's also tested for a magnet, and the other methods have spin only where it found one. Free molecules and solids were relaxed in rev-vdW-DF2 too, in cells and meshes of their own, and each method has one cutoff for them and the slab. Atoms count as bonded within 1.22 times the sum of their covalent radii plus 0.1 Å, and hollows of different stacking aren't told apart. Wavenumbers are with the slab held still, so by the reduced mass the stretch of a bond to one of its atoms is too low, by up to about half where that atom is much the lighter.", "search": "The learned potential PET-MAD relaxed 40 starts, which were made by docking it at random sites. It then tried 16 changes to the lowest. Another learned potential relaxed 96 more starts. DFT relaxed 4 of the proposed structures.", "known_errors": ["Against 9 binding energies of H, O and small molecules on Ru, Rh and Ir, derived from measurements, the mean absolute error was 0.33 eV (29% of the mean size) in rev-vdW-DF2, 0.49 (43%) in r²SCAN+rVV10, 0.33 (29%) in optB88-vdW and 0.29 (25%) in RPBE. In rev-vdW-DF2, all of them were too strong. RPBE's error is mostly that of NH₃ and two alkanes, which it binds too weakly or not at all. In rev-vdW-DF2, 7 differences between them of over 0.2 eV (0.61 on average) were 25% off, and 100% had the right sign. So rev-vdW-DF2 missed our pass mark (0.2 eV and 25%, with differences under 50% off and 85% right in sign). Trends between faces are barely tested. No measured case had a halogen, a precursor or a large ligand, or was on Mo or a compound.", "A random 75 early fragments were searched again, about three times as hard and from another seed. In rev-vdW-DF2 that found a state over 0.1 eV lower (3% of a mean formation energy) in 6 of them, by at most 0.8 eV. The larger ones among them had had about 50 to 65 starts on PET-MAD, where later ones have 112."], "formation_energy_eV": {"reaction": "CH4(g) + H2O(g) → CH2OH* + 1.5 H2(g)", "rev-vdW-DF2": 0.59, "r²SCAN+rVV10": 0.61, "optB88-vdW": 0.54, "RPBE": 1.09, "range": "0.55 eV, 78% of their mean size (0.07 eV without RPBE)", "signs": "agree"}, "in_rev-vdW-DF2": {"bonded": "C to 1 Si", "bonds_to_the_slab_Å": {"C1–Si(s)": [1.93]}, "own_bonds_Å": {"C1–H2": 1.1, "C1–H3": 1.11, "C1–O4": 1.42, "O4–H5": 0.98}, "bader_charge_e": -0.61, "bader_charges_e": {"C1": -0.13, "H2": 0.03, "H3": 0.01, "O4": -1.05, "H5": 0.52}, "work_function_eV": {"clean": 4.63, "with_it": 4.76}, "largest_move_of_a_slab_atom_Å": 0.12, "poses_and_their_eV_above_it_on_the_structures_mesh": [["C to 1 Si", 0.0], ["C to 1 Si", 0.03], ["C to 1 Si", 0.06]], "structure_Å": "C1 0.00 0.00 2.02; H2 1.01 0.12 2.45; H3 -0.62 0.84 2.39; O4 -0.49 -1.26 2.46; H5 -1.29 -1.48 1.94; Si(s) 0.14 0.15 0.11"}, "run_times": ["a search for a fragment's poses with the learned potential PET-MAD (89 atoms): 278 s on 16 vCPUs (AMD EPYC).", "relaxations with a learned potential, and not DFT (89 atoms): 13 s on one shared H100.", "rev-vdW-DF2 relaxation of a slab, 5 runs (84 to 89 atoms): 26 to 154 s each on 16 vCPUs (AMD EPYC, Intel Xeon).", "rev-vdW-DF2 single point on a slab, with a search for lower electronic states, 3 runs (84 to 89 atoms): 16 to 277 s each on 16 vCPUs (AMD EPYC).", "r²SCAN+rVV10 single point on a slab, with a search for lower electronic states, 2 runs (84 to 89 atoms): 82 to 134 s each on 16 vCPUs (AMD EPYC).", "optB88-vdW single point on a slab, with a search for lower electronic states, 2 runs (84 to 89 atoms): 29 to 48 s each on 16 vCPUs (AMD EPYC).", "RPBE single point on a slab, with a search for lower electronic states, 2 runs (84 to 89 atoms): 19 to 51 s each on 16 vCPUs (AMD EPYC).", "rev-vdW-DF2 force constants of an adsorbate by finite differences in the DFT code (89 atoms): 531 s on 16 vCPUs (AMD EPYC)."]}